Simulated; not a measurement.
{"formula": "YbRh", "space_group": "Pm-3m", "property": "optical response and colour of a metal", "method": {"name": "r²SCAN", "program": "dft", "known_error": "In our tests on 21 metals, its reflectance near 633 nm missed the measured one by 4 percentage points in the median, but by 19 to 28 in copper, TiN and AuAl₂, and in an earlier test by 38 in VN."}, "notes": ["The spectrum is that of independent particles, without local fields or spin–orbit coupling. The free electrons' damping isn't calculated, but taken as 0.1 eV. The transitions between bands are smeared by 0.1 eV, and their lifetimes, which would smooth peaks and dips, are left out.", "A reflectance is a flat surface's at normal incidence, and the colour is that of its mirror reflection in daylight. They and ε are means over polarisations. The film is free-standing and has that mean ε, and the sunlight is AM1.5G. The sphere is far smaller than the wavelength, and a value for a range is a mean over photon energy.", "These are the figures of the magnetic order that is given, and can change much with that order. The plasma energy and colour can be far off if the moments are false. Correlation, which makes the electrons of a narrow f band heavier, is left out, so the real plasma energies are probably lower. r²SCAN misplaces the f levels of Yb, so the transitions from or to them are unreliable.", "The lowest plasmon is taken as the first energy at which ε₁ rises through zero with an ε₂ under 2, or under 5 if that zero is sharp. The strongest peak of energy loss can lie far higher. Over 8 eV ε₁ often grazes zero, so the plasmon can be many eV wide, and another zero could have counted. Its energy hasn't been tested against measurement.", "The remaining notes are on the crystal's structure and ground state.", "r²SCAN binds trivalent Yb too weakly, by about 0.6 eV for each Yb atom beyond its usual error, and divalent YbCl₂ by 0.4, in our tests against measurement. It also puts Yb's filled 4f levels too high, which narrows the gap of a compound of divalent Yb or closes it.", "r²SCAN can give a metal moments that are too large, or that the real one lacks, and can choose the wrong order."], "structure": {"cell": {"a": 3.361}, "sites": [["Yb", "1a", 0, 0, 0], ["Rh", "1b", 0.5, 0.5, 0.5]], "relaxed_in": "r²SCAN", "starting_structure": "a calculated one from the Materials Project"}, "values": {"unscreened_plasma_energy_of_free_electrons_eV": 5.02, "lowest_plasmon_eV": 11.57, "interband_onset_eV": null, "reflectance_percent": {"450 nm": 44, "550 nm": 50, "633 nm": 57, "650 nm": 59}, "permittivity_at_633_nm": {"ε1": -5.6, "ε2": 12}, "interband_ε2": {"0.5 eV": 43, "0.75 eV": 33, "1 eV": 35, "1.25 eV": 26, "1.5 eV": 16, "2 eV": 11, "3 eV": 7.5, "5 eV": 9.6}, "plasmonic_quality_−ε1/ε2_at_633_nm": 0.48, "colour_CIELAB": {"L*": 77, "a*": 2, "b*": 7, "C*": 7}, "sunlight_absorbed_by_an_opaque_piece_percent": 38, "daylight_through_a_10_nm_film_percent": 37, "absorption_of_a_small_sphere_in_water_um2_per_um3": {"400 to 700 nm": 25, "700 to 1350 nm": 5.6}, "mean_interband_ε2_from_800_to_2500_nm": 29}, "ground_state": {"method": "r²SCAN", "program": "dft", "energy_above_hull_meV_per_atom": 0, "magnetic_order": "ferromagnetic"}, "notes_on_the_results": {"notes": ["The mean ε₁ first rises through zero at 2.98 eV, but with an ε₂ of 7.6 that is too damped to count as a plasmon. The lowest zero that is sharp, or has little loss, is the plasmon at 11.57 eV.", "Up to 8 eV, the mean ε₂ of the transitions between bands has local peaks of 10 at 3.8 eV, 9.8 at 5.3 eV and 6.4 at 7.2 eV. It is already over 1 at 0.3 eV, the lowest energy that is looked at, so no onset is given. A clear window, in which it stays under 1 just above the plasmon, is looked for only where the plasmon lies under 5 eV.", "Between 0.5 and 5 eV, a small sphere of it in water absorbs with its most prominent peak at 4.56 eV, where its cross-section for each volume is 53 μm² per μm³ and ε is 0.37 + 7.2i. The sphere's plasmon needs ε₁ near −3.5 and a small ε₂."]}, "run_times": {"this_property": ["r²SCAN single point with independent-particle optics (2 atoms, 6,912 k-points, 22 empty bands, spin-polarised): 3.8 min on 4 vCPUs (AMD EPYC)."]}}